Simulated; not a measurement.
{"formula": "PbTe", "space_group": "Fm-3m", "property": "the optical frequencies, with the atoms that move in each", "method": {"name": "lattice dynamics at Γ, starting from the crystal as relaxed in r²SCAN+D4", "program": "our DFT code", "run_in": "r²SCAN+D4", "as_run": ["Our DFT code calculated the vibrations at Γ from displacements in r²SCAN+D4, for the relaxed crystal."], "in_general": "The harmonic frequencies at the zone centre of the primitive cell are calculated in the ground state's own method and magnetic order, for a metal or an insulator. They leave out the longitudinal shift, anharmonicity and the rest of the zone, so they can't show that a crystal is stable. Against 15 or more crystals' measurements, r²SCAN's and HSE06's highest frequency was typically 2 or 3% off, more if soft. Our DFT code gives the force constants, or VASP the forces on displaced atoms, from which our own scripts take them. The scripts impose the crystal's symmetry and the acoustic sum rule, and find the modes."}, "notes": ["Our DFT code calculated the vibrations at Γ from displacements in r²SCAN+D4, for the relaxed crystal."], "structure": {"cell": {"a": 6.509}, "sites": [["Pb", "4a", 0, 0, 0], ["Te", "4b", 0.5, 0.5, 0.5]], "relaxed_in": "r²SCAN+D4", "starting_structure": "a measured one from the Crystallography Open Database"}, "values": {"lowest_optical_vibration_at_Γ_in_cm⁻¹": 27, "highest_vibration_at_Γ_without_the_longitudinal_shift_in_cm⁻¹": 27}, "notes_on_the_results": {"notes": ["Optical vibrations at Γ in cm⁻¹: 27 (×3). Its kinetic energy is 62% Te and 38% Pb. In a polar crystal these are the transverse frequencies.", "Each element's frequency in cm⁻¹, if one of its atoms moved in every primitive cell, all in step, with the other atoms held, as a root mean square over sites and directions: Pb 17 and Te 21. The root mean square of all the frequencies at Γ, with the three acoustic ones as zero, is 19 cm⁻¹."]}, "run_times": {"this_calculation": ["Our DFT code, r²SCAN+D4 finite-difference Γ-point phonons with their ground state, 2 runs (2 atoms): 21 s (7×7×7 k-mesh) and 47 s (11×11×11 k-mesh) on 4 vCPUs (Intel Xeon)."]}}